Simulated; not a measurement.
{"formula": "BaCaHfZrO6", "space_group": "F-43m", "property": "Bader charges", "method": {"name": "r²SCAN, with Bader's analysis of the density", "program": "our DFT code", "known_error": "In our tests on over 100 crystals, our DFT code's and VASP's mean charges of an element differed by 0.01 e in the median, and by about 0.3 e at most, in perchlorates, where our DFT code's match a calculation with all the electrons."}, "notes": ["A Bader charge is not an oxidation state: in a salt it's usually smaller, and in an alloy it also counts how the atoms share the space.", "Our own script averages the atoms' charges, and gives any maximum of the density on a bond between two like atoms of a non-metal or metalloid to those atoms.", "The values leave out spin–orbit coupling.", "The remaining notes are on the crystal's structure and ground state.", "The gap in r²SCAN is typically 20 to 30% too narrow, by our tests."], "values": {"mean_charges_e": {"Ba": 1.57, "Ca": 1.67, "Hf": 2.69, "Zr": 2.66, "O": -1.43}, "mean_basin_volumes_Å3": {"Ba": 21.9, "Ca": 14.2, "Hf": 9.6, "Zr": 9.7, "O": 14.5}}, "structure": {"cell": {"a": 8.292}, "sites": [["Ba", "4a", 0, 0, 0], ["Ca", "4b", 0.5, 0.5, 0.5], ["Hf", "4c", 0.25, 0.25, 0.25], ["Zr", "4d", 0.75, 0.75, 0.75], ["O", "24g", 0.0009, 0.25, 0.25]], "relaxed_in": "r²SCAN", "starting_structure": "a calculated one from the Materials Project"}, "ground_state": {"method": "r²SCAN", "program": "our DFT code", "energy_above_hull_meV_per_atom": 102, "magnetic_order": "none"}, "run_times": {"this_property": ["Our DFT code, r²SCAN single point with Bader charges (10 atoms, 7×7×7 k-mesh): 11 s on 4 vCPUs (AMD EPYC)."]}}